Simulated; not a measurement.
{"material": "amorphous Si₇₅P₁₄Al₁₁ oxide", "family": "silicate glasses and oxynitrides", "design": {"base": "Si", "second": "P", "second_percent": 14, "third": "Al", "third_percent": 11, "fourth": null, "fourth_percent": 0, "nitrogen": 0}, "nominal_atomic_percent": {"Al": 3.65, "O": 66.83, "P": 4.64, "Si": 24.88}, "method": "One cell of this glass, which learned potentials quenched from the melt and DFT then relaxed. One cell's values scatter about the glass's. Springs kept the hot anions from pairing. So fast a quench leaves more disorder than a real glass has, and the composition may really crystallise or unmix. VASP then calculated the cells in r²SCAN+rVV10 at one k-point, without spin. A cell counts as relaxed if no force is over 0.15 eV/Å. A learned potential proposes how the ions follow a strain or a field, and directions in which it slides are pinned. That can leave one cell's modulus a fifth too high. The moduli are Voigt's averages, an upper bound. Neighbours are counted within 1.32 times the cation's usual distance to its three nearest anions, and their means are over the cations. The mean bond length averages each kind of bond's median. The formation energy is from the elements' crystals and molecules, whose runs had their own cutoff and k-meshes, with no correction. The electrons' responses are plain r²SCAN's. The spectrum is of independent electrons on a finer mesh, with the empty bands raised by HSE06's shift. Tauc's line is fitted where α is 30,000 to 200,000 per cm, and no gap is given where it ends well below the cells' lowest transitions. The index is at 633 nm, from ε∞ in a finite field, with that spectrum's dispersion.", "check_against_measurements": {"summary": "Against measurements on dense films and bulk glasses of oxides and oxynitrides, this method's mean error, and its root-mean-square error in a change, were: density 1% low and 5% (45 cases); Young's modulus 18% low and 21% (29 cases); index 1% high and 3% (34 cases); dielectric constant κ 3% low and 37% (76 cases); Tauc gap 13% low and 23% (31 cases, and 1 with no value). Over amorphous materials of all sorts, they were 1% high and 2% for 50 bond lengths, and 1% high and 13% for 53 coordination numbers. No formation energy or thermal conductivity was compared.", "properties": {"density": {"bar": "met", "least_change_taken_as_resolved": "12%"}, "Young's modulus": {"bar": "missed, with an error in a change of 21% (23% among films), against a bar of 11% and 64% for predicting no change", "least_change_taken_as_resolved": "26%"}, "refractive index": {"bar": "missed, with an error in a change of 4.1% among films, against a bar of 3.5% and 19% for predicting no change", "least_change_taken_as_resolved": "7%"}, "dielectric constant κ": {"bar": "missed, with an error in a change of 37% (45% among films), against a bar of 15% and 90% for predicting no change", "least_change_taken_as_resolved": "45%"}, "Tauc gap": {"bar": "missed, with an error in a change of 23%, against a bar of 9% and 39% for predicting no change", "least_change_taken_as_resolved": "26%"}, "mean bond length": {"bar": "missed, with an error in a change of 2.7% among films, against a bar of 2% and 22% for predicting no change", "least_change_taken_as_resolved": "4%"}, "mean coordination number": {"bar": "missed, with an error in a change of 13% (15% among films), against a bar of 10% and 69% for predicting no change", "least_change_taken_as_resolved": "17%"}}}, "atoms_in_the_cell": {"Al": 3, "O": 65, "P": 5, "Si": 24}, "density_g_per_cm3": 2.195, "youngs_modulus_gpa": 50.514, "mean_coordination": 4.0, "mean_bond_length_angstrom": 1.621, "formation_energy_ev_per_atom": -2.844, "bulk_modulus_gpa": 29.431, "shear_modulus_gpa": 20.806, "failures": [], "structure_from_the_learned_potential": {"cubic_cell_side_angstrom": 11.356, "positions_angstrom": {"Al": [[9.169, 1.705, 2.184], [3.969, 9.148, 8.749], [5.839, 4.421, 10.783]], "O": [[3.301, 2.577, 1.179], [4.392, 9.051, 4.447], [3.028, 4.731, 6.39], [7.801, 1.082, 1.332], [5.746, 0.656, 11.322], [1.144, 4.551, 8.163], [10.034, 0.562, 3.072], [10.974, 6.557, 9.52], [5.112, 3.158, 6.641], [5.203, 11.034, 6.341], [1.728, 8.337, 4.956], [5.676, 2.045, 2.07], [10.746, 11.058, 5.497], [1.092, 0.954, 3.974], [6.768, 2.968, 0.006], [2.688, 8.604, 9.781], [0.848, 9.51, 7.176], [6.905, 10.255, 8.247], [10.698, 0.139, 8.032], [5.804, 6.884, 4.538], [3.114, 2.847, 8.293], [6.144, 1.423, 8.24], [3.625, 1.751, 3.687], [9.367, 6.209, 0.049], [10.262, 2.901, 7.407], [2.217, 5.197, 1.491], [7.962, 7.707, 8.132], [3.388, 6.739, 3.274], [8.211, 5.474, 2.327], [0.726, 2.106, 9.168], [6.429, 10.101, 1.442], [2.586, 2.183, 5.907], [4.392, 4.683, 0.273], [0.612, 5.278, 5.585], [7.82, 7.843, 1.342], [1.087, 7.447, 2.47], [9.335, 2.042, 9.388], [2.199, 3.88, 10.498], [0.182, 9.776, 3.389], [4.377, 10.827, 8.777], [3.377, 9.071, 6.9], [2.999, 7.578, 0.676], [2.894, 11.002, 5.192], [9.844, 2.627, 0.842], [8.303, 7.367, 5.522], [10.114, 6.471, 6.814], [4.047, 0.044, 1.794], [10.759, 7.402, 4.407], [1.78, 9.829, 0.515], [5.662, 3.98, 9.127], [9.193, 4.72, 9.334], [10.547, 4.636, 2.168], [9.58, 5.091, 4.429], [5.338, 7.957, 2.233], [7.256, 8.929, 3.721], [11.028, 4.483, 11.024], [6.326, 8.69, 6.324], [4.3, 9.574, 11.298], [1.819, 6.969, 7.21], [9.685, 9.183, 6.974], [8.731, 3.153, 3.175], [7.655, 3.438, 7.59], [0.926, 3.007, 1.307], [6.839, 5.723, 11.336], [5.37, 8.138, 8.71]], "P": [[11.0, 3.593, 0.966], [10.165, 5.585, 10.222], [9.233, 4.564, 3.031], [2.783, 8.952, 11.285], [6.54, 1.726, 0.806]], "Si": [[4.072, 1.627, 2.17], [6.104, 3.024, 7.942], [2.524, 1.139, 4.689], [1.786, 3.345, 9.067], [9.023, 3.346, 8.413], [1.628, 5.388, 6.868], [5.659, 11.287, 7.933], [1.854, 8.429, 6.558], [11.189, 11.27, 3.947], [10.824, 10.327, 6.921], [2.43, 6.712, 1.943], [4.096, 10.059, 5.685], [2.957, 4.052, 0.556], [6.653, 8.671, 7.94], [9.06, 7.7, 6.939], [6.92, 7.978, 5.01], [10.683, 1.685, 8.484], [6.761, 8.721, 2.181], [4.65, 7.631, 3.657], [7.969, 6.312, 0.867], [5.087, 10.706, 0.776], [10.599, 6.071, 5.305], [0.612, 8.279, 3.761], [3.5, 3.219, 6.763]]}}, "structure_relaxed_by_dft": {"cubic_cell_side_angstrom": 11.383, "positions_angstrom": {"Al": [[9.217, 1.701, 2.18], [3.968, 9.16, 8.777], [5.785, 4.393, 10.844]], "O": [[3.241, 2.454, 1.164], [4.396, 9.096, 4.493], [3.035, 4.776, 6.426], [7.826, 1.124, 1.341], [5.795, 0.643, 11.341], [1.122, 4.573, 8.172], [10.069, 0.548, 3.065], [10.924, 6.591, 9.534], [5.107, 3.177, 6.667], [5.196, 11.068, 6.392], [1.747, 8.363, 4.976], [5.671, 2.053, 2.036], [10.768, 11.062, 5.487], [1.092, 0.967, 3.99], [6.783, 2.964, 11.365], [2.716, 8.626, 9.849], [0.842, 9.547, 7.185], [6.904, 10.294, 8.294], [10.702, 0.163, 8.012], [5.83, 6.94, 4.557], [3.088, 2.853, 8.288], [6.108, 1.439, 8.289], [3.652, 1.702, 3.683], [9.306, 6.17, 0.016], [10.253, 2.912, 7.405], [2.233, 5.203, 1.524], [7.982, 7.738, 8.155], [3.432, 6.763, 3.291], [8.237, 5.456, 2.327], [0.699, 2.132, 9.168], [6.529, 10.122, 1.415], [2.59, 2.239, 5.878], [4.344, 4.536, 0.335], [0.625, 5.315, 5.59], [7.831, 7.82, 1.37], [1.138, 7.472, 2.483], [9.343, 2.058, 9.405], [2.186, 3.899, 10.502], [0.234, 9.812, 3.383], [4.371, 10.839, 8.823], [3.371, 9.103, 6.937], [3.066, 7.562, 0.686], [2.882, 11.052, 5.248], [9.961, 2.591, 0.854], [8.332, 7.392, 5.536], [10.138, 6.492, 6.813], [4.135, 11.366, 1.814], [10.806, 7.445, 4.408], [1.898, 9.825, 0.603], [5.646, 4.006, 9.166], [9.179, 4.733, 9.317], [10.577, 4.655, 2.12], [9.648, 5.125, 4.395], [5.349, 8.049, 2.266], [7.294, 8.972, 3.736], [10.998, 4.495, 11.002], [6.375, 8.748, 6.342], [4.385, 9.554, 11.33], [1.808, 7.004, 7.242], [9.706, 9.209, 6.993], [8.817, 3.155, 3.168], [7.635, 3.426, 7.616], [0.992, 3.13, 1.213], [6.759, 5.711, 0.043], [5.377, 8.165, 8.712]], "P": [[11.042, 3.635, 0.924], [10.125, 5.6, 10.216], [9.283, 4.574, 3.018], [2.867, 8.948, 11.353], [6.56, 1.733, 0.795]], "Si": [[4.082, 1.574, 2.159], [6.081, 3.04, 7.982], [2.529, 1.152, 4.698], [1.769, 3.364, 9.075], [9.014, 3.35, 8.415], [1.623, 5.421, 6.889], [5.651, 11.322, 7.985], [1.851, 8.461, 6.58], [11.229, 11.293, 3.946], [10.839, 10.357, 6.925], [2.474, 6.714, 1.961], [4.086, 10.103, 5.728], [2.859, 3.963, 0.597], [6.674, 8.705, 7.963], [9.082, 7.724, 6.959], [6.957, 8.025, 5.03], [10.686, 1.701, 8.489], [6.805, 8.749, 2.196], [4.668, 7.686, 3.688], [7.935, 6.292, 0.878], [5.166, 10.703, 0.769], [10.639, 6.11, 5.303], [0.645, 8.311, 3.764], [3.494, 3.252, 6.769]]}}, "run_times": ["melt and quench on the learned potential PET-MAD-S 1.6 (with VASP's single points, to correct its pressure), 6 runs (96 to 100 atoms): 5,030 to 7,304 s each on 4 vCPUs (AMD EPYC).", "r²SCAN+rVV10 relaxation in VASP, 6 runs (96 to 100 atoms): 209 to 1,315 s each on 16 vCPUs (AMD EPYC, Intel Xeon).", "r²SCAN response to a field in VASP, 4 runs (97 to 100 atoms): 619 to 1,180 s each on 16 vCPUs (Intel Xeon).", "r²SCAN+rVV10 force constants in VASP, 4 runs (97 to 100 atoms): 394 to 882 s each on 16 vCPUs (AMD EPYC, Intel Xeon).", "r²SCAN+rVV10 elastic constants in VASP, 6 runs (96 to 100 atoms): 964 to 3,169 s each on 16 vCPUs (AMD EPYC).", "HSE06 levels in VASP, 4 runs (97 to 100 atoms): 166 to 220 s each on 16 vCPUs (AMD EPYC, Intel Xeon).", "r²SCAN optical spectrum in VASP, 4 runs (97 to 100 atoms): 355 to 801 s each on 16 vCPUs (AMD EPYC, Intel Xeon).", "r²SCAN response to a field in VASP (again, by damped steps, as the Born charges had missed their sum rule) (97 atoms): 1,945 s on 16 vCPUs (AMD EPYC)."]}